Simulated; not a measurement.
{"formula": "NbRhPd2", "space_group": "I4/mmm", "property": "relaxed structure and formation energy", "method": {"name": "r²SCAN", "program": "dft", "known_error": "On alloys and other crystals with few anions or none in our tests, it missed measured formation enthalpies by 0.05 eV per atom and volumes by 1.5% on average. Its competing phases and elements may have used any of our builds. Put on one zero, their energies agreed within 0.13 meV per atom in nine of ten, but about one magnetic run in fifty ended in another state."}, "notes": ["A learned potential took the relaxation's first steps, and DFT finished it. No distortion of lower symmetry was looked for, except any that an order of spins or orbitals brings, so the crystal may be unstable against one.", "The hull is built from a list of measured and predicted phases of these elements, in the same method. Most of those were relaxed by a learned potential and then loosely by DFT, which in a few left the potential's cell as it was.", "In our tests the cohesive energies of 22 transition metals missed by 0.4 eV per atom on average, and a compound carries its elements' errors in proportion.", "The states at the Fermi level are averaged over about 0.1 eV.", "The formation energy is relative to bcc Nb, fcc Rh and fcc Pd (ferromagnetic in r²SCAN, unlike the real metal; the moments lower that metal by about 10 meV per Pd atom).", "Our list of phases has no other structure of this formula, so none was compared."], "structure": {"cell": {"a": 3.85, "c": 8.106}, "sites": [["Nb", "2a", 0, 0, 0], ["Rh", "2b", 0, 0, 0.5], ["Pd", "4d", 0, 0.5, 0.25]], "relaxed_in": "r²SCAN", "before_relaxation": {"source": "a calculated one from the Alexandria database", "space_group": "I4/mmm", "cell": {"a": 3.894, "c": 8.143}, "sites": [["Nb", "2a", 0, 0, 0], ["Rh", "2b", 0, 0, 0.5], ["Pd", "4d", 0, 0.5, 0.25]]}}, "values": {"formation_energy_eV_per_atom": -0.422, "energy_above_hull_meV_per_atom": 66, "cohesive_energy_eV_per_atom": 5.44, "band_gap_eV": 0.0, "states_at_fermi_level_per_eV_per_atom": 0.46, "unenhanced_sommerfeld_coefficient_mJ_per_K2_per_mol_of_atoms": 1.08, "density_g_per_cm3": 11.29, "volume_Å3_per_atom": 15.02, "magnetic_order": "none", "dimensions_of_bonding": 3, "is_polar": false, "nearest_neighbours_Å": {"Nb–Rh": 2.72, "Pd–Pd": 2.72}, "neighbours": {"Nb": "4 Rh at 2.72 Å and 8 Pd at 2.80 Å [cuboctahedron]", "Rh": "4 Nb at 2.72 Å and 8 Pd at 2.80 Å [cuboctahedron]", "Pd": "4 Pd at 2.72 Å, 4 Nb at 2.80 Å and 4 Rh at 2.80 Å [cuboctahedron]"}, "shortest_distances_of_other_pairs_Å": {"Nb–Nb": 3.85, "Rh–Rh": 3.85}, "lowest_mixture_of_other_formulas": [{"formula": "NbPd3", "space_group": "Pmmn", "share_of_atoms": 0.667, "formation_energy_eV_per_atom": -0.442, "structure_is_from": "the Materials Project"}, {"formula": "NbRh3", "space_group": "P6_3/mmc", "share_of_atoms": 0.333, "formation_energy_eV_per_atom": -0.582, "structure_is_from": "the Materials Project"}], "energy_above_that_mixture_meV_per_atom": 66}, "notes_on_the_results": {"notes": ["No lower state came from starting with parallel or opposed spins."]}, "run_times": {"relaxation_and_ground_state": ["The learned potential PET-MAD, first guess at the structure, which DFT may not use (4 atoms): 10 s on 4 vCPUs (Intel Xeon).", "r²SCAN single point, 8 runs: from 5 s (4 atoms, 147 k-points, spin-polarised) to 38 s (8 atoms, 300 k-points, spin-polarised, light settings) on 4 vCPUs (Intel Xeon), summing to 1.9 min.", "r²SCAN relaxation (4 atoms, 600 k-points, 6 steps): 10 s on 4 vCPUs (Intel Xeon).", "r²SCAN relaxation (4 atoms, 3,456 k-points, 5 steps): 7 s on 16 vCPUs (AMD EPYC).", "r²SCAN single point with band energies (4 atoms, 800 k-points, bands at 301 k-points): 13 s on 4 vCPUs (Intel Xeon).", "Together these used 11 vCPU-minutes."]}}